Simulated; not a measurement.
{"material": "amorphous Si₃₈Ge₂₃Se₃₉", "family": "infrared chalcogenide glasses", "design": {"base": "Ge", "second": "Se", "second_percent": 39, "third": "Si", "third_percent": 38, "fourth": null, "fourth_percent": 0}, "nominal_atomic_percent": {"Ge": 23.0, "Se": 39.0, "Si": 38.0}, "method": "One cell of this glass, which learned potentials quenched from the melt and DFT then relaxed. One cell's values scatter about the glass's. The melts were cooled under a load, which was chosen to bring six trial glasses near their measured densities. So fast a quench leaves more disorder than a real glass has, and the composition may really crystallise or unmix. VASP then calculated the cells in r²SCAN+rVV10 at one k-point, without spin. A cell counts as relaxed if no force is over 0.15 eV/Å. A learned potential proposes how the ions follow a strain or a field, and directions in which it slides are pinned. That can leave one cell's modulus a fifth too high. The moduli are Voigt's averages, an upper bound. Neighbours are counted within 0.4 Å of the sum of their covalent radii but not across four-membered rings, and their means are over the atoms. The mean bond length averages each kind of bond's median. The formation energy is from the elements' crystals and molecules, whose runs had their own cutoff and k-meshes, with no correction. The electrons' responses are plain r²SCAN's. The spectrum is of independent electrons on a finer mesh, with the empty bands raised by HSE06's shift. Tauc's line is fitted where α is 100,000 to 400,000 per cm. The index is at 1550 nm, from that spectrum alone. The index leaves out the defects' absorption, below the Tauc gap or under 0.25 eV in r²SCAN. A nearly gapless cell's index can be a fifth from the others'.", "check_against_measurements": {"summary": "Against measurements on chalcogenide films and glasses, this method's mean error, and its root-mean-square error in a change, were: density 3% low and 4% (32 cases, and 1 with no value); Young's modulus 14% low and 20% (32 cases); index 7% high and 11% (18 cases); dielectric constant κ 4% high and 24% (8 cases, and 2 with no value); Tauc gap 22% low and 29% (27 cases). Over amorphous materials of all sorts, they were 1% high and 2% for 50 bond lengths, and 1% high and 13% for 53 coordination numbers. Between like materials the Tauc gap did no better than predicting no change. There were too few cases to judge dielectric constant κ. No formation energy or thermal conductivity was compared.", "properties": {"density": {"bar": "met", "least_change_taken_as_resolved": "10%"}, "Young's modulus": {"bar": "missed, with an error in a change of 20%, against a bar of 13% and 44% for predicting no change", "least_change_taken_as_resolved": "22%"}, "refractive index": {"bar": "missed, with an error in a change of 11%, against a bar of 3.5% and 22% for predicting no change", "least_change_taken_as_resolved": "13%"}, "mean bond length": {"bar": "missed, with an error in a change of 2.7% among films, against a bar of 2% and 22% for predicting no change", "least_change_taken_as_resolved": "4%"}, "mean coordination number": {"bar": "missed, with an error in a change of 13% (15% among films), against a bar of 10% and 69% for predicting no change", "least_change_taken_as_resolved": "17%"}}, "failed": {"Tauc gap, between like materials": "an error in a change of 29%, against a bar of 9% and 24% for predicting no change"}}, "atoms_in_the_cell": {"Ge": 23, "Se": 39, "Si": 38}, "density_g_per_cm3": 3.674, "youngs_modulus_gpa": 37.911, "mean_coordination": 3.2, "mean_bond_length_angstrom": 2.388, "formation_energy_ev_per_atom": -0.102, "static_dielectric_constant": 12.111, "refractive_index": 3.031, "tauc_gap_ev": 1.482, "bulk_modulus_gpa": 25.262, "shear_modulus_gpa": 15.166, "electronic_dielectric_constant": 8.642, "hse06_gap_between_levels_at_gamma_ev": 0.808, "failures": [], "structure_from_the_learned_potential": {"cubic_cell_side_angstrom": 13.745, "positions_angstrom": {"Ge": [[11.909, 1.578, 10.684], [9.001, 6.548, 7.932], [5.73, 9.077, 5.738], [11.41, 6.465, 8.57], [7.74, 5.438, 9.689], [1.399, 7.777, 8.753], [2.429, 5.632, 9.664], [5.183, 6.043, 10.11], [9.4, 3.155, 12.454], [10.43, 7.967, 4.97], [8.789, 1.326, 0.206], [10.434, 1.578, 2.183], [10.807, 2.761, 8.838], [6.2, 1.295, 0.44], [5.39, 3.509, 5.04], [1.167, 4.192, 8.069], [10.864, 0.276, 12.617], [7.632, 8.735, 12.495], [12.832, 5.371, 0.399], [11.863, 3.362, 12.565], [2.292, 2.007, 7.665], [11.17, 10.033, 1.618], [11.9, 8.751, 11.688]], "Se": [[2.724, 7.554, 6.725], [7.322, 1.47, 9.839], [10.316, 4.111, 2.512], [2.569, 9.777, 9.238], [8.939, 2.267, 5.465], [5.112, 8.246, 11.324], [6.209, 0.326, 2.769], [13.404, 2.786, 4.618], [2.712, 12.412, 11.395], [2.796, 0.321, 0.942], [13.502, 7.931, 13.472], [0.182, 6.363, 2.842], [2.895, 4.374, 1.215], [1.499, 4.849, 11.748], [1.092, 11.938, 6.863], [9.139, 11.524, 1.81], [2.872, 4.443, 4.609], [3.531, 7.788, 3.18], [5.751, 4.063, 7.441], [6.994, 6.924, 4.574], [13.581, 9.757, 4.353], [1.691, 10.635, 0.843], [5.538, 0.318, 6.848], [10.199, 8.609, 13.465], [6.315, 9.048, 8.117], [5.372, 11.596, 13.627], [6.497, 3.453, 1.763], [12.335, 1.516, 0.462], [11.095, 6.401, 10.984], [0.623, 1.438, 11.028], [7.475, 10.887, 5.099], [3.672, 1.866, 9.639], [5.197, 4.579, 12.243], [11.928, 11.779, 12.447], [12.559, 13.239, 4.062], [9.61, 9.903, 9.828], [2.592, 0.748, 4.304], [9.725, 13.122, 7.586], [3.88, 11.367, 3.504]], "Si": [[5.603, 1.995, 8.407], [9.405, 9.864, 6.004], [11.035, 11.357, 6.839], [8.882, 5.274, 13.294], [5.333, 10.559, 1.928], [3.129, 12.103, 13.595], [8.989, 6.195, 5.591], [12.815, 8.365, 8.102], [12.648, 8.205, 5.766], [10.567, 1.375, 6.869], [13.48, 6.163, 5.095], [12.645, 1.002, 5.795], [8.745, 3.272, 10.113], [3.958, 1.686, 5.859], [0.482, 0.332, 7.462], [8.713, 6.678, 11.48], [3.202, 5.566, 13.027], [1.343, 10.608, 10.949], [11.689, 10.318, 8.842], [12.995, 11.599, 5.554], [12.425, 4.357, 8.01], [7.95, 8.013, 2.66], [1.689, 5.609, 6.199], [4.03, 13.547, 2.82], [8.584, 8.901, 7.999], [7.527, 10.32, 2.792], [10.268, 7.955, 2.619], [6.721, 5.156, 0.318], [3.573, 7.909, 13.002], [1.588, 9.18, 12.826], [12.975, 11.592, 10.406], [13.382, 0.0, 9.61], [2.433, 5.857, 2.837], [6.722, 7.44, 0.771], [12.134, 4.366, 5.678], [9.973, 4.208, 4.789], [4.676, 8.405, 1.267], [10.555, 6.336, 0.91]]}}, "structure_relaxed_by_dft": {"cubic_cell_side_angstrom": 13.802, "positions_angstrom": {"Ge": [[11.977, 1.47, 10.775], [9.15, 6.578, 7.968], [5.825, 9.155, 5.813], [11.546, 6.496, 8.59], [7.867, 5.537, 9.749], [1.394, 7.758, 8.809], [2.458, 5.602, 9.727], [5.335, 6.258, 9.966], [9.337, 3.115, 12.478], [10.5, 8.023, 4.939], [8.141, 1.824, 0.406], [9.834, 1.351, 2.254], [10.93, 2.752, 8.942], [5.666, 1.438, 0.44], [5.3, 3.568, 5.003], [1.127, 4.238, 8.11], [10.65, 13.696, 12.397], [7.763, 8.845, 12.532], [12.433, 4.717, 1.184], [11.769, 2.893, 12.931], [2.281, 2.073, 7.676], [11.209, 10.084, 1.654], [12.273, 8.654, 11.68]], "Se": [[2.769, 7.519, 6.775], [7.33, 1.547, 9.827], [10.203, 3.986, 2.529], [2.688, 9.732, 9.255], [8.973, 2.369, 5.688], [5.298, 8.432, 11.412], [5.934, 0.553, 2.782], [13.416, 2.8, 4.588], [2.793, 12.458, 11.465], [2.512, 0.227, 1.055], [0.107, 7.667, 13.212], [0.223, 6.51, 2.798], [3.133, 4.482, 1.197], [1.582, 4.743, 11.842], [1.107, 12.034, 6.938], [9.118, 11.527, 1.692], [2.795, 4.456, 4.578], [3.612, 7.83, 3.195], [5.812, 4.142, 7.391], [7.037, 6.97, 4.662], [13.722, 9.818, 4.406], [1.713, 10.59, 0.844], [5.519, 0.388, 6.822], [10.5, 8.61, 13.458], [6.452, 9.142, 8.181], [5.353, 11.799, 13.795], [6.686, 3.598, 1.622], [11.771, 0.946, 0.667], [11.308, 6.361, 11.003], [0.643, 1.468, 11.075], [7.579, 10.977, 5.13], [3.698, 1.927, 9.629], [5.314, 4.7, 12.168], [12.357, 11.882, 12.493], [12.584, 13.29, 4.13], [9.733, 9.951, 9.849], [2.439, 0.734, 4.432], [9.839, 13.173, 7.673], [3.873, 11.423, 3.612]], "Si": [[5.624, 2.082, 8.384], [9.516, 9.934, 6.008], [11.136, 11.407, 6.897], [9.028, 5.343, 13.254], [5.318, 10.661, 1.989], [3.068, 12.146, 13.701], [9.078, 6.241, 5.615], [12.938, 8.407, 8.077], [12.723, 8.247, 5.755], [10.655, 1.39, 6.964], [13.553, 6.218, 5.046], [12.693, 1.034, 5.828], [8.807, 3.323, 10.096], [3.91, 1.736, 5.865], [0.487, 0.392, 7.494], [8.923, 6.799, 11.473], [3.296, 5.632, 13.003], [1.481, 10.638, 10.938], [11.82, 10.337, 8.869], [13.081, 11.647, 5.61], [12.491, 4.368, 7.994], [7.934, 8.063, 2.702], [1.664, 5.63, 6.213], [3.821, 13.605, 2.905], [8.722, 8.945, 8.009], [7.542, 10.384, 2.818], [10.241, 8.018, 2.604], [6.829, 5.332, 0.128], [3.689, 7.998, 12.992], [1.688, 9.22, 12.811], [13.174, 11.589, 10.385], [13.51, 13.792, 9.654], [2.501, 5.914, 2.816], [6.769, 7.565, 0.752], [12.206, 4.422, 5.661], [10.033, 4.231, 4.845], [4.703, 8.499, 1.253], [10.629, 6.461, 0.845]]}}, "run_times": ["melt and quench on a learned NEP in LAMMPS, and an anneal on PET-MAD-S 1.6, 6 runs (100 atoms): 994 to 1,846 s each on 4 vCPUs (AMD EPYC).", "r²SCAN+rVV10 relaxation in VASP, 6 runs (100 atoms): 340 to 1,482 s each on 16 vCPUs (AMD EPYC).", "r²SCAN response to a field in VASP, 4 runs (100 atoms): 1,239 to 5,072 s each on 16 vCPUs (AMD EPYC, Intel Xeon).", "r²SCAN+rVV10 force constants in VASP, 4 runs (100 atoms): 343 to 655 s each on 16 vCPUs (AMD EPYC, Intel Xeon).", "r²SCAN+rVV10 elastic constants in VASP, 6 runs (100 atoms): 567 to 1,077 s each on 16 vCPUs (AMD EPYC, Intel Xeon).", "HSE06 levels in VASP, 4 runs (100 atoms): 127 to 151 s each on 16 vCPUs (AMD EPYC).", "r²SCAN optical spectrum in VASP, 4 runs (100 atoms): 357 to 594 s each on 16 vCPUs (AMD EPYC, Intel Xeon)."]}